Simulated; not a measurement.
{"formula": "Ca3Pt2In", "space_group": "Immm", "property": "optical response and colour of a metal", "method": {"name": "r²SCAN", "program": "dft", "known_error": "In our tests on 21 metals, its reflectance near 633 nm missed the measured one by 4 percentage points in the median, but by 19 to 28 in copper, TiN and AuAl₂, and in an earlier test by 38 in VN."}, "notes": ["The spectrum is that of independent particles, without local fields or spin–orbit coupling. The free electrons' damping isn't calculated, but taken as 0.1 eV. The transitions between bands are smeared by 0.1 eV, and their lifetimes, which would smooth peaks and dips, are left out.", "A reflectance is a flat surface's at normal incidence, and the colour is that of its mirror reflection in daylight. They and ε are means over polarisations. The film is free-standing and has that mean ε, and the sunlight is AM1.5G. The sphere is far smaller than the wavelength, and a value for a range is a mean over photon energy.", "The lowest plasmon is taken as the first energy at which ε₁ rises through zero with an ε₂ under 2, or under 5 if that zero is sharp. The strongest peak of energy loss can lie far higher. Over 8 eV ε₁ often grazes zero, so the plasmon can be many eV wide, and another zero could have counted. Its energy hasn't been tested against measurement."], "values": {"unscreened_plasma_energy_of_free_electrons_eV": 4.41, "least_unscreened_plasma_energy_over_polarisations_eV": 3.54, "polarisation_of_plasmon_and_onset": "along b", "lowest_plasmon_eV": 10.2, "interband_onset_eV": null, "reflectance_percent": {"450 nm": 46, "550 nm": 48, "633 nm": 47, "650 nm": 47}, "permittivity_at_633_nm": {"ε1": -2.1, "ε2": 9.8}, "interband_ε2": {"0.5 eV": 40, "0.75 eV": 32, "1 eV": 22, "1.25 eV": 14, "1.5 eV": 11, "2 eV": 9.2, "3 eV": 10, "5 eV": 5.1}, "plasmonic_quality_−ε1/ε2_at_633_nm": 0.21, "colour_CIELAB": {"L*": 74, "a*": -1, "b*": 1, "C*": 1}, "sunlight_absorbed_by_an_opaque_piece_percent": 43, "daylight_through_a_10_nm_film_percent": 39, "width_of_hyperbolic_range_eV": 0.0, "absorption_of_a_small_sphere_in_water_um2_per_um3": {"400 to 700 nm": 23, "700 to 1350 nm": 9.1}, "mean_interband_ε2_from_800_to_2500_nm": 22}, "structure": {"cell": {"a": 4.24, "b": 4.501, "c": 15.339}, "sites": [["Ca", "2a", 0, 0, 0], ["Ca", "4j", 0.5, 0, 0.3204], ["Pt", "4j", 0.5, 0, 0.1271], ["In", "2c", 0.5, 0.5, 0]], "relaxed_in": "r²SCAN", "starting_structure": "a calculated one from the Alexandria database"}, "ground_state": {"method": "r²SCAN", "program": "dft", "energy_above_hull_meV_per_atom": 104, "magnetic_order": "none"}, "notes_on_the_results": {"notes": ["The free electrons' plasma energy is 4.41 eV (4.3 along a, 5.3 along b and 3.5 along c). The plasmon is given for light polarised along b, where the crystal conducts best. That polarisation's ε₁ first rises through zero at 4.58 eV, but with an ε₂ of 4.3 that is too damped to count as a plasmon. With such a loss a zero counts only if its width is under a fifth of its energy, and this one's width is 4.23 eV. The lowest zero that is sharp, or has little loss, is the plasmon at 10.20 eV.", "For light polarised along b, the ε₂ of the transitions between bands is already over 1 at 0.3 eV, the lowest energy that is looked at, so no onset is given. A clear window, in which it stays under 1 just above the plasmon, is looked for only where the plasmon lies under 5 eV.", "At 633 nm, by axis, ε is 3.1 + 5.4i along a, −10 + 10i along b and 0.91 + 14i along c. Depending on the polarisation, it reflects 25% along a, 69% along b and 47% along c, a contrast of 44 points.", "The absorption of a small sphere of it in water has no strong, clear peak between 0.5 and 5 eV, but rises to 85 μm² per μm³ by 5 eV. The sphere's plasmon needs ε₁ near −3.5 and a small ε₂.", "From 1.50 eV to 3.22 eV, ε₁ is negative for one polarisation and positive for another, and that is the widest of several such stretches. But to count as hyperbolic it has to be larger in size than ε₂ in both, and no such range is 0.05 eV wide. Within that stretch it comes nearest at 2.08 eV, where ε is 6.0 + 6.8i along a, −8.1 + 8.1i along b and 2.1 + 14i along c."]}, "run_times": {"this_property": ["r²SCAN single point with independent-particle optics (6 atoms, 392 k-points, 196-point k-mesh for the optics, 108 bands, k·p interpolation between the k-points): 59 s on 4 vCPUs (AMD EPYC)."]}}